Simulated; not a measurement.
{"film": "amorphous In–Zn oxide (In:Zn = 1:5)", "defect": "one added H", "series": "Added H atoms in amorphous In–Zn oxide (In:Zn = 1:5), from site to site", "method": "Plane-wave PAW DFT in our DFT code, at the one k-point (¼, ¼, ¼) and at the film's own fixed lattice. r²SCAN found the structures, with the middle of a smooth cutoff at 330 eV in the searches and then at 540 eV. HSE06, DD-PBE0 and HISS are single points at those structures, at 510 eV. DD-PBE0 has 1/ε∞ = 0.253 of exact exchange, by the film's calculated ε∞, and HISS is a double range-separated hybrid. An even number of electrons was relaxed without spin, and then tested for a lower magnetic state in r²SCAN, but in the hybrids only at saddles with a narrow gap. \"HSE06, relaxed\" is no single point, but has each structure converged again in HSE06. At each charge DFT relaxed starting structures about the site, and for a full shell that stayed there a learned potential proposed more. The lowest form at the site was taken, which needn't be the lowest in the cell. Where hops were searched, it then settled, step by step, into any lower minimum that it reaches with its electrons kept, either over less than 0.2 eV or, if that minimum is no hop away, by a way no higher than its lowest hop. Values are for the settled form unless they say otherwise. H was searched throughout one sphere, of radius 3.5 Å about an O, so its forms lie at different places. At +1 it's a hydroxyl. At −1 it was searched as H⁻ on metal, and separately as a hydroxyl beside two electrons that metals trap within 4.2 Å of the H, and a level takes the lower of those in each method unless it says otherwise. That second search mostly began by drawing two metals together as the O between them made way. It had no learned potential, hops or settling, so how fast its form arises is unknown, and charge 0 wasn't started from it. A formation energy has the Fermi level at the conduction edge, counts O from ½O₂ and H from ½H₂ at rest, and has Kumagai and Oba's correction for a charge's images. A level (q/q′) is the Fermi level at which those charges tie. Levels are counted from the same method's conduction edge in the perfect cell, with its atoms at rest, so a negative one is in the gap and a positive one in the band. That edge is at Γ, from a 2×2×2 mesh. Electrons that spread over more than a quarter of the atoms are the band's, and give no value. Atoms' shares and charges, lengths and harmonic wavenumbers are r²SCAN's. A free energy adds the ideal gas and three modes for each atom that comes or goes, and no other change in the film's vibrations or edges. To see whether the glass itself had relaxed, each full shell's form was undone, with any missing O put back in the best of up to 25 holes. A form one hop away wasn't, and may include such a gain. It's the end of one of the lowest few hops, and others may end lower. In, Ga and Zn count as bonded to O within 2.65, 2.35 and 2.5 Å, and to H within 2.45, 2.2 and 2.25. A bond to O is broken or made if it passes that by 0.15 Å on both sides. Coordinates are in Å from the O, the vacant site, the H or the middle of two H.", "film's_making": "The film is modelled by 6 cubic, periodic and stoichiometric cells of 150 atoms, with no surface and no hydrogen of their own. A learned potential cooled each from a melt, at 30 K/ps from 1,900 to 700 K, at no pressure. Most compositions were cooled more slowly, but those like this one then tend to crystallise. 2 more of this film's cells were dropped for beginning to crystallise. r²SCAN relaxed the cells to zero pressure, though a cube keeps a shear stress of about 1 GPa, and aged them: it put a vacancy (neutral, and +2) or a proton at each O, or a hydride beside each metal atom, relaxed, undid that and relaxed again, and kept any form that was over 0.04 eV lower with no O–O or metal–metal bond. A wider search can still find lower ones. A sputtered or ALD film isn't made so, and its structure may differ.", "known_errors": "At 34 sites r²SCAN's search was repeated with twice the effort and another seed. Of their 60 forms, 49 kept their energy within 0.05 eV. Seven came out lower, by up to 0.4 eV (about 30% of r²SCAN's gap), and four higher, by up to 0.75. Forms in five compositions were relaxed again in cells eight times as large, in r²SCAN at the lower cutoff and with no new search. Some bare vacancies then gave their electrons to the band, and fell by 0.4 to 1.5 eV (30% of r²SCAN's gap or more), so the small cell can hold forms that a film wouldn't. They were all three neutral ones whose filled level lay within 0.3 eV of the conduction edge, three of 13 from there to 0.7, and seven of nine at +1 within 0.6, but none of 13 deeper forms. With electrons kept at the defect, 39 levels moved by 0.05 eV (root mean square; 4% of that gap), and 81 formation energies by 0.06, but 20 others, in which more than five atoms move over 0.5 Å, by 0.18 (15%). At the same structures, 16 r²SCAN levels differed in VASP by 0.04 eV, and 40 formation energies by 0.07 (root mean squares; 3 and 5% of the gap). From each method's conduction edge, 29 levels lay on average 0.57 eV higher in r²SCAN than in the RPA with G₀W₀'s edge, and 0.40 higher in HSE06 (19 and 14% of G₀W₀'s gap). DD-PBE0's and HISS's differed from the RPA's by 2 and 5% of it (root mean squares), though their gaps are 17% wider. Those tests were made before the hydroxyl was searched at −1. With about twice the starts its energy stayed within 0.05 eV at 17 of 24 sites, fell at six, by up to 0.3 eV (about 25% of r²SCAN's gap), and rose at one, by 0.4. A site then also starts from the whole cell's other minima, which lowered about one in eight, by a median of 0.3 eV and up to 1.2. Others may be missed by as much. In cells eight times as large, 20 forms with two electrons trapped beside one H were relaxed again too. Five of the nine whose filled level lay over r²SCAN's conduction edge or within 0.3 eV of it gave them to the band, but none of 11 deeper ones. With their electrons kept, their levels moved by 0.05 eV (root mean square; 3% of r²SCAN's gap). With the hydroxyl, 13 r²SCAN levels differed in VASP by 0.02 eV (2% of the gap), and 11 lay on average 0.57 eV over the RPA's, HSE06's 0.36 over, DD-PBE0's 0.04 under and HISS's 0.06 over (19, 12, 1 and 2% of G₀W₀'s gap). The correction for images puts its whole charge at the H, which by a model of two point charges lowers its level by about 0.02 eV.", "lab_check": "We found no measured thermodynamic level or formation energy of this defect in an amorphous film, so those and their trends with composition are unchecked. r²SCAN and HSE06 make H a shallow donor in crystalline ZnO, In₂O₃ and β-Ga₂O₃, as H or muonium is observed to be, while DD-PBE0 and HISS put its (+1/−1) level 0.3 eV under β-Ga₂O₃'s conduction edge. In dense amorphous InGaZnO₄ each method makes the lowest H⁺ stabler than the lowest H⁻ up to the conduction edge, in all eight cells, and in HSE06 no neutral atom was stable at any of 58 sites, as measured carriers and muons imply. A hydroxyl beside two trapped electrons, which was searched after that check, is stabler than the cell's lowest H⁺ at the edge in one of them in DD-PBE0 and HISS, and in none in r²SCAN or HSE06. With no bar set, H⁻'s filled level there (at the 50 or so sites where it stood out from the valence band) was on average 27% shallower in HSE06 than a measured state that grows with H but may be OH's, and 3 to 6% deeper in HISS and DD-PBE0. Five of hydrogen's harmonic wavenumbers in crystalline ZnO and In₂O₃ were 5.3% from measured ones in r²SCAN (root mean square, with the stretches' anharmonicity taken out), which just misses our bar of 5%. HSE06's gap of amorphous InGaZnO₄ is 21% under measured ones, and DD-PBE0's and HISS's are 8 to 9% over.", "cell": {"atoms": "In12 Zn60 O78", "side_Å": 12.24, "film's_density_g/cm³": 5.92}, "site": "cell 2, site 94, an O that was chosen at random, apart from its cell's others", "cell's_gap_eV": {"r²SCAN": 0.86, "HSE06": 1.95, "DD-PBE0": 2.67, "HISS": 2.81, "HSE06, relaxed": 1.99}, "calculated_static_permittivity_in_the_correction": 12.1, "charges": [{"charge": "+1", "starting_structures": "51, of which 14 went to another place or bonding", "hydrogen_is": "a hydroxyl", "hydrogen": [{"nearest_O_Å": 0.996, "next_O_Å": 1.65, "between_those_O_Å": 2.6, "nearest_O's_metals": "Zn at 2.01 Å (4 O), Zn at 2.01 Å (4 O), Zn at 2.08 Å (5 O)", "Bader_charge_e": 0.61}], "from_the_chosen_site_Å": 1.61, "film's_change": {"furthest_move": "O by 1.08 Å", "move_over_0.5_Å": "4 O and 4 Zn", "bonds_broken": "1 In–O and 4 Zn–O", "bonds_made": "5 Zn–O"}, "atoms_within_3.5_Å_xyz": "H 0.00 0.00 0.00; O -0.02 0.10 0.99; O 0.58 -0.41 -1.49; Zn 1.97 -0.08 0.89; Zn -0.93 1.95 1.21; Zn -0.71 -1.65 1.71; O -1.12 2.18 -0.78; In -0.97 0.63 -2.32; In 0.68 -2.61 -0.94; O 2.40 -1.78 -0.01; O 2.52 1.81 0.86; O -2.55 -1.71 1.12; O -2.90 0.14 -1.65; O 0.41 -3.13 1.17; O -1.39 -2.85 -1.47; Zn -2.90 -1.71 -0.92", "H's_wavenumbers_cm⁻¹": [3106, 1081, 1021], "formation_energy_eV": {"r²SCAN": -1.1, "HSE06": -1.02, "DD-PBE0": -0.72, "HISS": -0.82, "HSE06, relaxed": -1.01}, "of_which_the_images'_correction_in_r²SCAN_eV": 0.06}, {"charge": "0", "searched_without": "any start from the hydroxyl beside trapped electrons, which with one electron may be a form too, and the lowest", "starting_structures": "2, of which 1 trapped their charge elsewhere in the film and 1 gave electrons to the conduction band", "no_form": "r²SCAN found none here, and the hybrids weren't tried."}, {"charge": "−1", "searched_as": "H⁻ on metal", "starting_structures": "45, of which 10 went to another place or bonding and 6 gave electrons to the conduction band", "hydrogen_is": "H on metal", "hydrogen": [{"nearest_O_Å": 2.489, "its_metals": "Zn at 1.58 Å (3 O), Zn at 1.90 Å (4 O)", "Bader_charge_e": -0.44}], "from_the_chosen_site_Å": 3.08, "film's_change": {"furthest_move": "O by 1.40 Å", "move_over_0.5_Å": "1 O and 2 Zn", "bonds_broken": "3 Zn–O", "bonds_made": "1 In–O and 2 Zn–O"}, "atoms_within_3.5_Å_xyz": "H 0.00 0.00 0.00; Zn 1.09 0.50 -1.03; Zn -0.70 -1.76 0.19; Zn -2.14 0.77 -0.63; Zn -0.66 0.71 2.22; O -0.58 -1.24 2.08; O -1.90 -1.12 -1.19; O -1.43 1.91 0.88; O 1.94 2.09 -0.01; Zn 0.03 2.90 0.09; Zn 1.32 -1.55 2.13; O 0.23 1.03 -2.77; O 2.67 -0.53 -1.24; Zn -0.81 -0.64 -2.84; O 1.02 -2.80 0.55; O 1.15 1.43 2.88; Zn 2.72 1.31 1.68", "H's_wavenumbers_cm⁻¹": [1729, 745, 568], "highest_filled_Kohn–Sham_level_with_over_8%_on_H,_where_near_or_over_the_valence_edge_eV": {"r²SCAN": -0.63, "HSE06": -1.62, "DD-PBE0": -2.33, "HISS": -2.43, "HSE06, relaxed": -1.65}, "formation_energy_eV": {"r²SCAN": 1.61, "HSE06": 1.53, "DD-PBE0": 1.22, "HISS": 1.25, "HSE06, relaxed": 1.52}, "of_which_the_images'_correction_in_r²SCAN_eV": 0.12, "to_add_for_a_free_energy_eV": {"for its H, against 0.05 bar of H₂": {"100 °C": 0.3}}}, {"charge": "−1", "searched_as": "a hydroxyl beside two trapped electrons", "starting_structures": "95, of which 75 gave electrons to the conduction band and 5 went to another place or bonding", "hydrogen_is": "a hydroxyl", "hydrogen": [{"nearest_O_Å": 1.008, "next_O_Å": 1.61, "between_those_O_Å": 2.59, "nearest_O's_metals": "Zn at 2.00 Å (3 O), Zn at 2.03 Å (4 O), Zn at 2.08 Å (5 O)", "Bader_charge_e": 0.61}], "trapped_electrons": {"of_the_highest_filled_level": "In with 3 O has 20% (and gains 0.68 e), Zn with 3 O has 16% (and gains 0.35 e)", "closest_of_those_metals": "In–Zn at 2.60 Å, against 3.46 in the perfect film"}, "from_the_chosen_site_Å": 1.52, "film's_change": {"furthest_move": "O by 1.27 Å", "move_over_0.5_Å": "1 O and 1 Zn", "bonds_broken": "1 In–O and 1 Zn–O"}, "atoms_within_3.5_Å_xyz": "H 0.00 0.00 0.00; O -0.86 -0.48 -0.19; O 1.31 0.59 0.74; Zn -0.31 -2.01 0.97; Zn 0.20 2.27 0.51; Zn -2.48 0.54 0.48; Zn 2.58 0.47 -0.68; O -1.36 1.55 1.81; O 0.00 2.44 -1.54; Zn -1.77 -1.32 -1.86; O 1.73 -0.09 -2.36; O 0.31 -1.29 2.71; Zn 1.98 -0.34 2.32; O 1.34 -2.89 0.30; In 0.08 0.89 -3.09; Zn -1.02 0.09 3.05; O -1.94 0.55 -2.65; In 1.75 -2.36 -1.79; O -0.30 -2.58 -2.31", "H's_wavenumbers_cm⁻¹": [2864, 1139, 921], "trapped_electrons'_Kohn–Sham_level_eV": {"r²SCAN": 0.12, "HSE06": -0.41, "DD-PBE0": -1.08, "HISS": -0.85, "HSE06, relaxed": -0.53}, "formation_energy_eV": {"r²SCAN": 1.31, "HSE06": 1.12, "DD-PBE0": 0.8, "HISS": 0.84, "HSE06, relaxed": 1.09}, "of_which_the_images'_correction_in_r²SCAN_eV": 0.1, "relaxed_at_+1,_in_r²SCAN_at_the_lower_cutoff": {"over_the_form_given_at_+1_eV": 1.16, "film's_furthest_atom_from_its_first_place_Å": 0.98}}], "level_(+1/−1)_from_the_conduction_edge_eV": {"r²SCAN": 1.2, "HSE06": 1.07, "DD-PBE0": 0.76, "HISS": 0.83, "HSE06, relaxed": 1.05}, "that_level_with_each_form_at_−1_eV": {"searched as H⁻ on metal": {"r²SCAN": 1.36, "HSE06": 1.28, "DD-PBE0": 0.97, "HISS": 1.03, "HSE06, relaxed": 1.26}, "searched as a hydroxyl beside two trapped electrons": {"r²SCAN": 1.2, "HSE06": 1.07, "DD-PBE0": 0.76, "HISS": 0.83, "HSE06, relaxed": 1.05}}, "stable_charge_at_the_conduction_edge,_before_any_hop": {"r²SCAN": "+1", "HSE06": "+1", "DD-PBE0": "+1", "HISS": "+1", "HSE06, relaxed": "+1"}, "those_methods_agree_on_it": true, "notes": ["At charge +1, the film doesn't go back once the defect is undone, but in r²SCAN stays 0.42 eV over where it began.", "In the second form at −1, in r²SCAN, the highest filled level lies over the conduction edge or within 0.3 eV of it, so in a larger cell the band may take its electrons."], "note_on_the_runs": "A run of rough relaxations has up to four, with the time of all and the steps of the longest.", "run_times": ["rough r²SCAN relaxations of a search, in our DFT code, 60 runs (150 to 151 atoms): 49 to 1,201 s each on 4 vCPUs (AMD EPYC, Intel Xeon).", "relaxations with a learned potential, and not DFT, 2 runs (151 atoms): 6 to 10 s each on one shared H100.", "r²SCAN relaxation and single point, in our DFT code, 6 runs (150 to 151 atoms): 130 to 383 s each on 8 vCPUs (AMD EPYC, Intel Xeon).", "single points in HSE06, DD-PBE0, HISS, with the search for lower states, in our DFT code, 3 runs (150 to 151 atoms): 45 to 51 s each on one H100.", "HSE06 relaxation and single point, in our DFT code, 3 runs (150 to 151 atoms): 23 to 25 s each on one H100.", "r²SCAN force constants by finite differences, in our DFT code, 3 runs (151 atoms): 174 to 410 s each on 8 vCPUs (AMD EPYC, Intel Xeon).", "the molecule H₂ in each method, in our DFT code (2 atoms): 64 s on one H200.", "single points in HSE06, DD-PBE0, HISS, with the search for lower states, in our DFT code (151 atoms): 640 s on 16 vCPUs (Intel Xeon).", "HSE06 relaxation and single point, in our DFT code (151 atoms): 288 s on 16 vCPUs (AMD EPYC).", "single points in r²SCAN, HSE06, DD-PBE0, HISS, with the search for lower states, in our DFT code (150 atoms): 101 s on one H100.", "single points in HSE06, with the search for lower states, in our DFT code (150 atoms): 36 s on one H100."]}